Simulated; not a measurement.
{"material": "Sb(0001) on Al₂O₃(01−12) (corundum structure)", "family": "metal films on oxides and halides", "design": {"metal": "Sb(0001)", "substrate": "Al2O3(01-12)"}, "interface": "Sb(0001) on Al₂O₃(01−12) (corundum structure)", "metal_structure": "α-arsenic", "model": "A clean film on a clean face, at 0 K. It is strained to a common cell with at least six of its atoms to a layer, and never to a smaller one or a multiple of that, even where the two lattices match, so it usually meets the face at many different sites. The work of adhesion is the work to part them, or twice the metal's surface energy if that is less. The contact angle follows from it by the Young–Dupré equation.", "method": "r²SCAN+rVV10 with PAW at 450 eV, in the DFT code. The learned potential PET-MAD searched for the face's reconstruction and the film's placing, and DFT relaxed the lowest that it found, with the ceramic's lower half held and the film's outer layers rigid. There is no dipole correction. Each material's crystal and surface energy, and an insulator's band edges, were calculated once beforehand, and aren't among this design's timed runs.", "check_against_measurements": {"summary": "The work of adhesion was compared with published wetting, mostly read at second hand (Harding 1970, Ogino 1973, Li 1992, Gladkikh 2015, and others). Nearly all is of liquid drops, whose works were divided by 0.78, the median ratio of the liquids' measured tensions to the calculated surface energies. On 46 pairs, changes were 0.73 J/m² off, against 0.84 for predicting none, but changes of substrate alone were no better than predicting none, and Fe, Co and Ni on silica came out about 1 J/m² too low. So the least change is supported only for a change of metal. A single contact angle, fitted to all pairs, does better, at 0.60. Pairs that reacted in the laboratory were left out, though some are allowed here, such as Ti on MgO. The angle was not scored, and the height and the barrier are unchecked. Three pairs that were found later, on Y₂O₃ and BaTiO₃, were missed by 0.4 to 0.6 J/m², and leave those figures nearly as they are. Only 16 of the listed crystals were compared, so the rest are unchecked, as are films of Sb, Bi and compounds.", "properties": {"work of adhesion": {"bar": "missed, with an error in a change of 0.73 J/m² where at most 0.45 was allowed, and 73% of signs right where 80% were needed", "least_change_taken_as_resolved": "0.8 J/m²"}}, "failed": {"a work of adhesion's change between two substrates": "an error in a change of 0.68 J/m², against a bar of 0.45 and 0.60 for predicting no change"}}, "warnings": ["To fit the cell, the film is strained by over 7% in one direction, far more than a thick film would hold. The work to part is that strained film's, while the metal's surface energy, which sets the contact angle and caps the work of adhesion, is the unstrained one."], "work_of_adhesion_J_per_m2": 0.43, "work_to_part_J_per_m2": 0.43, "work_to_part_before_sides_relax_J_per_m2": 0.46, "work_to_part_by_PET_MAD_J_per_m2": 0.19, "given_back_as_sides_relax_J_per_m2": {"film": 0.01, "ceramic": 0.02}, "contact_angle_degrees": 65, "metal_surface_energy_J_per_m2": 0.3, "ceramic_surface_energy_mean_of_both_faces_J_per_m2": 2.17, "first_layer_above_highest_ceramic_atom_angstrom": 2.7, "first_layer_to_nearest_ceramic_atom": {"Sb–O": {"least_angstrom": 3.04, "mean_angstrom": 3.25, "film_atoms": 6, "film_atoms_near_the_least": 5, "near_means_within_angstrom": 0.35}, "Sb–Al": {"least_angstrom": 3.07, "mean_angstrom": 3.24, "film_atoms": 6, "film_atoms_near_the_least": 6, "near_means_within_angstrom": 0.35}}, "in_the_top_angstrom_of_a_cell_of_the_bare_face": "4 O and 2 Al", "area_angstrom2": 97.3, "film_principal_strains": [0.0845, -0.0778], "angle_as_laid_between_film_shortest_in_plane_bond_and_face_shortest_repeat_degrees": 12.2, "k_mesh": [4, 2, 1], "electron_barrier_with_HSE06_edges_eV": 4.83, "ceramic_HSE06_gap_on_its_mesh_eV": 8.16, "barrier_range_over_the_middle_atoms_eV": 0.11, "barrier_definition": "The bulk's HSE06 conduction edge, lined up on the electrostatic potential at the slab's middle atoms, less the slab's r²SCAN+rVV10 Fermi level. The range is the span of those atoms' line-ups. That span is between single sites of a thin, relaxed slab, and isn't the mean's error. In 173 test designs the innermost atoms alone moved the mean by at most about 0.25 eV.", "bulk_HSE06_and_r2SCAN_edges_seconds_on_16_CPUs": 27, "crystals": ["Sb is indexed in R-3m, with a = 4.328 Å, c = 11.344 Å, as DFT relaxed it. It started from the Crystallography Open Database's entry 9009655, which PET-MAD relaxed first."], "structure_relaxed_by_PET_MAD": {"cell_angstrom": [[4.752, 5.12, 0.0], [-9.504, 10.241, 0.0], [0.0, 0.0, 32.025]], "elements": ["O", "O", "O", "O", "O", "O", "O", "O", "Al", "Al", "Al", "Al", "Al", "Al", "Al", "Al", "O", "O", "O", "O", "O", "O", "O", "O", "Al", "Al", "Al", "Al", "Al", "Al", "Al", "Al", "O", "O", "O", "O", "O", "O", "O", "O", "O", "O", "O", "O", "O", "O", "O", "O", "Al", "Al", "Al", "Al", "Al", "Al", "Al", "Al", "O", "O", "O", "O", "O", "O", "O", "O", "Al", "Al", "Al", "Al", "Al", "Al", "Al", "Al", "O", "O", "O", "O", "O", "O", "O", "O", "O", "O", "O", "O", "O", "O", "O", "O", "Al", "Al", "Al", "Al", "Al", "Al", "Al", "Al", "O", "O", "O", "O", "O", "O", "O", "O", "Al", "Al", "Al", "Al", "Al", "Al", "Al", "Al", "O", "O", "O", "O", "O", "O", "O", "O", "Sb", "Sb", "Sb", "Sb", "Sb", "Sb", "Sb", "Sb", "Sb", "Sb", "Sb", "Sb", "Sb", "Sb", "Sb", "Sb", "Sb", "Sb", "Sb", "Sb", "Sb", "Sb", "Sb", "Sb", "Sb", "Sb", "Sb", "Sb", "Sb", "Sb", "Sb", "Sb", "Sb", "Sb", "Sb", "Sb"], "positions_angstrom": [[-3.142, 9.134, 5.5], [-7.894, 9.134, 5.5], [1.61, 4.013, 5.5], [-3.142, 4.013, 5.5], [-3.987, 6.573, 5.5], [-3.987, 11.694, 5.5], [0.765, 1.453, 5.5], [0.765, 6.573, 5.5], [-2.511, 5.68, 5.905], [-2.511, 10.8, 5.905], [-7.263, 10.8, 5.905], [2.241, 5.68, 5.905], [-4.618, 8.24, 5.905], [-4.618, 13.361, 5.905], [0.134, 3.12, 5.905], [0.134, 8.24, 5.905], [-0.93, 9.716, 6.42], [-5.682, 9.716, 6.42], [3.822, 4.595, 6.42], [-0.93, 4.595, 6.42], [-1.447, 7.155, 6.42], [-6.199, 7.155, 6.42], [-6.199, 12.276, 6.42], [-1.447, 2.035, 6.42], [-2.361, 8.597, 7.186], [-7.113, 8.597, 7.186], [2.391, 3.477, 7.186], [-2.361, 3.477, 7.186], [-4.768, 6.037, 7.186], [-4.768, 11.157, 7.186], [-0.016, 0.916, 7.186], [-0.016, 6.037, 7.186], [-3.11, 5.297, 7.635], [-3.11, 10.417, 7.635], [-7.862, 10.417, 7.635], [1.642, 5.297, 7.635], [-4.019, 7.857, 7.635], [-4.019, 12.978, 7.635], [0.733, 2.736, 7.635], [0.733, 7.857, 7.635], [-0.738, 6.122, 8.912], [-5.49, 6.122, 8.912], [-5.49, 11.243, 8.912], [-0.738, 1.002, 8.912], [-1.639, 8.683, 8.912], [-6.391, 8.683, 8.912], [3.113, 3.562, 8.912], [-1.639, 3.562, 8.912], [-4.75, 7.911, 9.304], [-4.75, 13.032, 9.304], [0.002, 2.791, 9.304], [0.002, 7.911, 9.304], [-2.378, 5.351, 9.304], [-2.378, 10.471, 9.304], [-7.13, 10.471, 9.304], [2.374, 5.351, 9.304], [-3.296, 6.793, 9.998], [-3.296, 11.913, 9.998], [1.456, 1.672, 9.998], [1.456, 6.793, 9.998], [-3.832, 9.353, 9.998], [-8.584, 9.353, 9.998], [0.92, 4.233, 9.998], [-3.832, 4.233, 9.998], [-4.747, 5.675, 10.702], [-4.754, 10.796, 10.696], [0.0, 0.555, 10.706], [0.007, 5.676, 10.71], [-2.379, 8.235, 10.702], [-7.133, 8.236, 10.706], [2.373, 3.116, 10.703], [-2.377, 3.115, 10.699], [-0.737, 7.463, 11.092], [-5.49, 7.463, 11.089], [-5.485, 12.589, 11.082], [-0.733, 2.347, 11.085], [-1.637, 10.022, 11.087], [-6.395, 10.021, 11.088], [3.108, 4.905, 11.087], [-1.639, 4.907, 11.086], [-3.113, 8.291, 12.372], [-3.1, 13.415, 12.388], [1.653, 3.174, 12.378], [1.639, 8.294, 12.362], [-4.019, 5.733, 12.375], [-4.014, 10.856, 12.356], [-8.784, 10.852, 12.382], [0.722, 5.734, 12.395], [-2.36, 10.121, 12.812], [-7.139, 10.1, 12.82], [2.381, 4.984, 12.821], [-2.348, 5.006, 12.814], [-4.777, 7.547, 12.822], [-4.762, 12.685, 12.809], [0.003, 2.43, 12.815], [-0.01, 7.539, 12.826], [-0.93, 8.987, 13.592], [-5.687, 8.988, 13.597], [-5.681, 14.108, 13.582], [-0.922, 3.866, 13.576], [-1.441, 6.442, 13.602], [-1.446, 11.547, 13.591], [-6.204, 11.537, 13.556], [3.303, 6.434, 13.57], [-2.504, 7.912, 14.104], [-7.254, 7.902, 14.173], [2.274, 2.778, 14.136], [-2.481, 2.79, 14.072], [-4.625, 5.337, 14.116], [-4.645, 10.47, 14.067], [0.098, 0.234, 14.154], [0.123, 5.345, 14.186], [-3.156, 9.589, 14.49], [-7.909, 9.584, 14.524], [1.63, 4.453, 14.518], [-3.115, 4.46, 14.489], [-3.985, 7.011, 14.51], [-4.017, 12.13, 14.497], [0.766, 1.908, 14.508], [0.794, 7.034, 14.526], [-3.304, 8.489, 17.369], [0.473, 9.466, 17.306], [-6.505, 12.041, 17.173], [-2.417, 12.847, 17.273], [-9.71, 15.449, 17.246], [-5.676, 16.144, 17.148], [-0.229, 11.885, 18.889], [-1.007, 7.591, 18.863], [-3.357, 15.332, 18.661], [-4.182, 11.102, 18.658], [-6.598, 18.688, 18.582], [-7.369, 14.457, 18.676], [-1.852, 9.82, 21.233], [-2.644, 5.553, 21.233], [-5.02, 13.233, 21.233], [-5.813, 8.966, 21.233], [-8.189, 16.647, 21.233], [-8.981, 12.38, 21.233], [-3.436, 8.113, 22.744], [0.524, 8.966, 22.744], [-6.605, 11.526, 22.744], [-2.644, 12.38, 22.744], [-9.773, 14.94, 22.744], [-5.813, 15.794, 22.744], [-0.268, 11.526, 25.015], [-1.06, 7.259, 25.015], [-3.437, 14.94, 25.015], [-4.229, 10.673, 25.015], [-6.605, 18.354, 25.015], [-7.397, 14.087, 25.015], [-1.852, 9.82, 26.525], [-2.644, 5.553, 26.525], [-5.02, 13.233, 26.525], [-5.813, 8.966, 26.525], [-8.189, 16.647, 26.525], [-8.981, 12.38, 26.525]]}, "structure_relaxed_by_DFT": {"cell_angstrom": [[4.752, 5.12, 0.0], [-9.504, 10.241, 0.0], [0.0, 0.0, 32.025]], "elements": ["O", "O", "O", "O", "O", "O", "O", "O", "Al", "Al", "Al", "Al", "Al", "Al", "Al", "Al", "O", "O", "O", "O", "O", "O", "O", "O", "Al", "Al", "Al", "Al", "Al", "Al", "Al", "Al", "O", "O", "O", "O", "O", "O", "O", "O", "O", "O", "O", "O", "O", "O", "O", "O", "Al", "Al", "Al", "Al", "Al", "Al", "Al", "Al", "O", "O", "O", "O", "O", "O", "O", "O", "Al", "Al", "Al", "Al", "Al", "Al", "Al", "Al", "O", "O", "O", "O", "O", "O", "O", "O", "O", "O", "O", "O", "O", "O", "O", "O", "Al", "Al", "Al", "Al", "Al", "Al", "Al", "Al", "O", "O", "O", "O", "O", "O", "O", "O", "Al", "Al", "Al", "Al", "Al", "Al", "Al", "Al", "O", "O", "O", "O", "O", "O", "O", "O", "Sb", "Sb", "Sb", "Sb", "Sb", "Sb", "Sb", "Sb", "Sb", "Sb", "Sb", "Sb", "Sb", "Sb", "Sb", "Sb", "Sb", "Sb", "Sb", "Sb", "Sb", "Sb", "Sb", "Sb", "Sb", "Sb", "Sb", "Sb", "Sb", "Sb", "Sb", "Sb", "Sb", "Sb", "Sb", "Sb"], "positions_angstrom": [[-3.142, 9.134, 5.5], [-7.894, 9.134, 5.5], [1.61, 4.013, 5.5], [-3.142, 4.013, 5.5], [-3.987, 6.573, 5.5], [-3.987, 11.694, 5.5], [0.765, 1.453, 5.5], [0.765, 6.573, 5.5], [-2.511, 5.68, 5.905], [-2.511, 10.8, 5.905], [-7.263, 10.8, 5.905], [2.241, 5.68, 5.905], [-4.618, 8.24, 5.905], [-4.618, 13.361, 5.905], [0.134, 3.12, 5.905], [0.134, 8.24, 5.905], [-0.93, 9.716, 6.42], [-5.682, 9.716, 6.42], [3.822, 4.595, 6.42], [-0.93, 4.595, 6.42], [-1.447, 7.155, 6.42], [-6.199, 7.155, 6.42], [-6.199, 12.276, 6.42], [-1.447, 2.035, 6.42], [-2.361, 8.597, 7.186], [-7.113, 8.597, 7.186], [2.391, 3.477, 7.186], [-2.361, 3.477, 7.186], [-4.768, 6.037, 7.186], [-4.768, 11.157, 7.186], [-0.016, 0.916, 7.186], [-0.016, 6.037, 7.186], [-3.11, 5.297, 7.635], [-3.11, 10.417, 7.635], [-7.862, 10.417, 7.635], [1.642, 5.297, 7.635], [-4.019, 7.857, 7.635], [-4.019, 12.978, 7.635], [0.733, 2.736, 7.635], [0.733, 7.857, 7.635], [-0.738, 6.122, 8.912], [-5.49, 6.122, 8.912], [-5.49, 11.243, 8.912], [-0.738, 1.002, 8.912], [-1.639, 8.683, 8.912], [-6.391, 8.683, 8.912], [3.113, 3.562, 8.912], [-1.639, 3.562, 8.912], [-4.75, 7.911, 9.304], [-4.75, 13.032, 9.304], [0.002, 2.791, 9.304], [0.002, 7.911, 9.304], [-2.378, 5.351, 9.304], [-2.378, 10.471, 9.304], [-7.13, 10.471, 9.304], [2.374, 5.351, 9.304], [-3.296, 6.793, 9.998], [-3.296, 11.913, 9.998], [1.456, 1.672, 9.998], [1.456, 6.793, 9.998], [-3.832, 9.353, 9.998], [-8.584, 9.353, 9.998], [0.92, 4.233, 9.998], [-3.832, 4.233, 9.998], [-4.747, 5.675, 10.694], [-4.754, 10.796, 10.688], [0.0, 0.555, 10.696], [0.006, 5.676, 10.7], [-2.378, 8.235, 10.692], [-7.132, 8.236, 10.697], [2.374, 3.116, 10.694], [-2.376, 3.115, 10.69], [-0.737, 7.464, 11.086], [-5.49, 7.463, 11.086], [-5.486, 12.588, 11.077], [-0.734, 2.347, 11.079], [-1.636, 10.024, 11.083], [-6.392, 10.021, 11.084], [3.11, 4.905, 11.082], [-1.637, 4.907, 11.081], [-3.112, 8.292, 12.364], [-3.101, 13.415, 12.379], [1.652, 3.175, 12.369], [1.644, 8.296, 12.358], [-4.017, 5.735, 12.37], [-4.014, 10.856, 12.353], [-8.78, 10.855, 12.372], [0.725, 5.736, 12.385], [-2.358, 10.122, 12.801], [-7.134, 10.104, 12.808], [2.383, 4.985, 12.808], [-2.346, 5.001, 12.802], [-4.775, 7.549, 12.81], [-4.764, 12.683, 12.798], [0.001, 2.43, 12.801], [-0.005, 7.54, 12.812], [-0.927, 8.989, 13.576], [-5.685, 8.99, 13.587], [-5.68, 14.111, 13.57], [-0.919, 3.87, 13.564], [-1.438, 6.441, 13.585], [-1.443, 11.551, 13.581], [-6.202, 11.543, 13.544], [3.306, 6.435, 13.552], [-2.497, 7.912, 14.08], [-7.254, 7.909, 14.147], [2.27, 2.783, 14.119], [-2.48, 2.79, 14.068], [-4.622, 5.342, 14.105], [-4.641, 10.473, 14.064], [0.103, 0.237, 14.128], [0.126, 5.348, 14.162], [-3.148, 9.592, 14.484], [-7.905, 9.591, 14.511], [1.632, 4.461, 14.506], [-3.113, 4.466, 14.483], [-3.979, 7.018, 14.506], [-4.012, 12.138, 14.489], [0.763, 1.913, 14.499], [0.791, 7.038, 14.515], [-3.388, 8.474, 17.336], [0.417, 9.436, 17.262], [-6.558, 12.01, 17.145], [-2.477, 12.812, 17.255], [-9.77, 15.43, 17.207], [-5.766, 16.147, 17.107], [-0.285, 11.865, 18.876], [-1.077, 7.592, 18.84], [-3.441, 15.331, 18.629], [-4.253, 11.087, 18.66], [-6.681, 18.706, 18.569], [-7.444, 14.46, 18.654], [-1.833, 9.808, 21.168], [-2.625, 5.541, 21.168], [-5.001, 13.222, 21.168], [-5.793, 8.955, 21.168], [-8.169, 16.636, 21.168], [-8.961, 12.368, 21.168], [-3.417, 8.101, 22.678], [0.543, 8.955, 22.678], [-6.585, 11.515, 22.678], [-2.625, 12.368, 22.678], [-9.753, 14.929, 22.678], [-5.793, 15.782, 22.678], [-0.249, 11.515, 24.949], [-1.041, 7.248, 24.949], [-3.417, 14.929, 24.949], [-4.209, 10.662, 24.949], [-6.585, 18.342, 24.949], [-7.377, 14.075, 24.949], [-1.833, 9.808, 26.46], [-2.625, 5.541, 26.46], [-5.001, 13.222, 26.46], [-5.793, 8.955, 26.46], [-8.169, 16.636, 26.46], [-8.961, 12.368, 26.46]]}, "run_times": ["search of a film's placings with PET-MAD (156 atoms): 123 s on 16 vCPUs (AMD EPYC).", "r²SCAN+rVV10 relaxation of a slab, 5 runs (36 to 156 atoms): 23 to 226 s each on 16 vCPUs (AMD EPYC, Intel Xeon).", "r²SCAN+rVV10 levels of a slab (156 atoms): 83 s on 16 vCPUs (AMD EPYC)."]}